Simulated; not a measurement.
{"formula": "Al2SiO", "space_group": "I-42d", "property": "surface energy and work function", "of": {"face": "(1 1 0)", "termination": "Al, with SiO at 0.29 Å beneath it as cut"}, "method": {"name": "r²SCAN on a slab", "program": "dft", "known_error": "In our r²SCAN tests, work functions were 0.2 eV too low on average and up to 0.7 (37 faces of 16 crystals), and five elements' mean surface energies within 21% of measurement; compounds' are untested."}, "notes": ["The surface stress is rough: in our test on one face of a metal, it went from 0.8 to 1.9 N/m with the mesh and the thickness.", "The cut breaks 5.6 Al–O (1.96 Å) and 5.6 Al–Si (2.42 Å) bonds per nm², for the two new faces together.", "The slab is bare and stoichiometric. A learned potential (PET-OMat) chose its cut and starting positions, from which r²SCAN relaxed it. A reconstruction may have been missed, and no other thickness was tried."], "caution": "The crystal's structure or ground state is in some doubt; see the notes after the results.", "structure": {"cell": {"a": 4.881, "c": 10.397}, "sites": [["Al", "8d", 0.3343, 0.25, 0.125], ["Si", "4a", 0, 0, 0], ["O", "4b", 0, 0, 0.5]], "relaxed_in": "r²SCAN", "starting_structure": "a guess, made by putting other elements into a known structure and scaling its cell", "slab": {"atoms": 24, "thickness_A": 10.4, "surface_cell": {"a": 6.24, "b": 6.24, "gamma": 112.8}}}, "values": {"surface_energy_J_per_m2": 0.74, "work_function_eV": 4.45, "tensile_surface_stress_averaged_over_directions_N_per_m": 0.0, "outer_atoms_move_out_from_slab_middle_A": {"Al": -0.48}}, "ground_state": {"method": "r²SCAN", "program": "dft", "energy_above_hull_meV_per_atom": 430, "magnetic_order": "none"}, "notes_on_the_results": {"notes": ["The slab has a gap of 0.15 eV, at whose middle the Fermi level is taken.", "Another cut of this face gives 0.72 J/m², as the mean of its two sides.", "The remaining notes are on the crystal's structure and ground state.", "The crystal's relaxation moved far from the starting structure.", "The ground state's bands, in r²SCAN, touch or overlap only slightly, and that functional can close a real gap."]}, "run_times": {"this_property": ["The learned potential PET-OMat, first guess at the structure, which DFT may not use (8 atoms): 7 s on 4 vCPUs (AMD EPYC).", "The learned potential PET-OMat, screening and relaxations of candidate slabs, 3 runs (at most 112 atoms): from 1.8 min (1 face) to 11 min (13 faces) on 16 vCPUs, summing to 15 min.", "r²SCAN relaxation in a fixed cell, 5 runs (cell with vacuum): from 30 s (24 atoms, 64 k-points, 7 steps) to 98 s (48 atoms, 32 k-points, 10 steps) on 16 vCPUs, summing to 4.2 min.", "r²SCAN single point, 6 runs: from 13 s (24 atoms, 81 k-points, cell with vacuum) to 57 s (16 atoms, 900 k-points) on 16 vCPUs, summing to 3.5 min.", "r²SCAN single point, 3 runs (8 atoms): from 52 s (1,539 k-points) to 88 s (1,620 k-points) on 4 vCPUs (Intel Xeon), summing to 3.4 min.", "r²SCAN single point with band energies (24 atoms, 81 k-points, bands at 20 k-points, cell with vacuum): 16 s on 16 vCPUs (AMD EPYC).", "Together these used 6.2 vCPU-hours.", "These runs were for 5 cuts of its faces together."]}}